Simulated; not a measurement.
{"formula": "Tl4UPu3Te8", "space_group": "R-3m", "property": "a calculation that gave no result", "of": {"calculation": "an absorption spectrum", "settings": {"gap": "HSE06", "wavelength": 589, "thickness": 500}}, "method": {"name": "an absorption spectrum, for the crystal as relaxed in r²SCAN+rVV10", "program": "dft"}, "notes": ["The remaining notes are on the crystal's structure and ground state.", "A partly filled 5f shell has several states in r²SCAN, and a calculation can end in one that is up to 0.1 eV per atom above the lowest, with another gap and another ranking of the magnetic orders. In our tests, r²SCAN's volumes for metals with moments on uranium, plutonium or americium ran from 6% too small to 15% too large.", "The ground state's moments on uranium and plutonium are the spins alone, without the orbital moments that spin–orbit coupling brings. The real moments on uranium and plutonium, and their order, may be quite different, and in many such metals they vanish.", "The ground state leaves out spin–orbit coupling, which may narrow its gap.", "r²SCAN+rVV10 can choose the wrong magnetic order, or give one to a crystal that really has none."], "caution": "The crystal's structure or ground state is in some doubt; see the notes after the results.", "structure": {"cell": {"a": 9.041, "c": 24.111}, "sites": [["Tl", "3a", 0, 0, 0], ["Tl", "9e", 0.5, 0, 0], ["U", "3b", 0, 0, 0.5], ["Pu", "9d", 0.5, 0, 0.5], ["Te", "6c", 0, 0, 0.2395], ["Te", "18h", 0.1662, 0.8338, 0.5732]], "relaxed_in": "r²SCAN+rVV10", "starting_structure": "a calculated one from the Alexandria database"}, "ground_state": {"method": "r²SCAN+rVV10", "program": "dft", "energy_above_hull_meV_per_atom": 0, "magnetic_order": "antiferromagnetic", "kind_of_order_is_decided_in_this_method": false}, "notes_on_the_results": {"notes": ["It was stopped before it finished.", "The remaining notes are on the crystal's structure and ground state.", "The magnetic order is undecided, since the lowest states are too close to rank with confidence.", "In r²SCAN+rVV10, a gap as narrow as this crystal's is often half the real one, or less."]}, "run_times": {"this_calculation": ["r²SCAN+rVV10 single point with independent-particle optics, out of memory (32 atoms, 256 k-points, 288 empty bands, spin-polarised): 3 s on 32 vCPUs (Intel Xeon)."]}}